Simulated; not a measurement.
{"formula": "SrCuCrSe3", "space_group": "P2_1/m", "property": "electric field gradients and quadrupole couplings", "method": {"name": "r²SCAN", "program": "dft", "known_error": "In our tests on 74 crystals, none a known magnet or with a U, 83 quadrupole couplings lay typically 10% from the measured ones, but small ones can be far off, and in four salts with nearly degenerate d orbitals Fe's Mössbauer splittings were mostly 1.6 to 3 times too large."}, "notes": ["The gradients are for atoms at rest. Vzz is the tensor's principal value of largest size. A coupling is the size of eQVzz/h, for the isotope's tabulated quadrupole moment Q (Stone, IAEA, INDC(NDS)-0833, 2021). A site's number counts its element's sites in the structure's order.", "The gradients are those of the magnetic state, whose order, uneven filling of the orbitals or slight distortion can give a site a gradient or an asymmetry that the structure's symmetry forbids. Where it makes a site's atoms differ, the largest is given. An NQR line leaves out the hyperfine field of that order, which would split it.", "The remaining notes are on the crystal's structure and ground state.", "r²SCAN can choose the wrong magnetic order, or give one to a crystal that really has none."], "caution": "Some of these results are doubtful; see the notes after them.", "values": {"sites": {"Sr": {"Vzz_1e21_V_per_m2": 2.27, "asymmetry": 0.71, "isotope": "87Sr", "quadrupole_coupling_size_MHz": 16.8, "highest_NQR_line_MHz": 2.67}, "Cu": {"Vzz_1e21_V_per_m2": -1.01, "asymmetry": 0.84, "Vzz_axis": "along b", "isotope": "63Cu", "quadrupole_coupling_size_MHz": 5.37, "highest_NQR_line_MHz": 2.98}, "Cr": {"Vzz_1e21_V_per_m2": -1.79, "asymmetry": 0.57, "isotope": "53Cr", "quadrupole_coupling_size_MHz": 6.51, "highest_NQR_line_MHz": 3.42}, "Se1": {"Vzz_1e21_V_per_m2": -4.93, "asymmetry": 0.87}, "Se2": {"Vzz_1e21_V_per_m2": -4.05, "asymmetry": 0.63}, "Se3": {"Vzz_1e21_V_per_m2": 7.53, "asymmetry": 0.67}}}, "structure": {"cell": {"a": 7.891, "b": 3.911, "c": 8.827, "beta": 105.72}, "sites": [["Sr", "2e", 0.2026, 0.25, 0.2572], ["Cu", "2e", 0.0754, 0.25, 0.585], ["Cr", "2e", 0.6697, 0.25, 0.153], ["Se", "2e", 0.1193, 0.25, 0.8694], ["Se", "2e", 0.5474, 0.25, 0.8554], ["Se", "2e", 0.7501, 0.25, 0.4574]], "relaxed_in": "r²SCAN", "starting_structure": "a calculated one from the Open Quantum Materials Database"}, "ground_state": {"method": "r²SCAN", "program": "dft", "energy_above_hull_meV_per_atom": 40, "magnetic_order": "antiferromagnetic"}, "notes_on_the_results": {"notes": ["By Löwdin's projections, Cu's d orbitals hold 9.80 electrons, and dxy + dx²−y² − (dxz + dyz)/2 − dz² is −0.01, with z along the axis of Vzz. These counts move charge from anions to cations, so they compare only between sites with like neighbours, and to about 0.03 electron. A positive imbalance makes Vzz more positive, but uneven p orbitals, which aren't counted, often outweigh it.", "Where the asymmetry is near 1, Vzz's sign and axis say little.", "The remaining notes are on the crystal's structure and ground state.", "Without a U, the gap in r²SCAN of a compound with moments on an open d shell can be several times too narrow."]}, "run_times": {"this_property": ["r²SCAN single point with electric field gradients (24 atoms, 80 k-points, spin-polarised): 38 s on 16 vCPUs (AMD EPYC).", "r²SCAN single point (24 atoms, 80 k-points, spin-polarised): 50 s on 16 vCPUs (AMD EPYC).", "Together these used 23 vCPU-minutes."]}}